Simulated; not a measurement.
{"formula": "CsNa2PuCl6", "space_group": "R3", "property": "band gap", "method": {"name": "HSE06, without phonons or spin–orbit coupling", "program": "dft", "known_error": "We have no test on such magnets, and in our tests on four magnetic dioxides of actinides HSE06 missed the measured gap by 0.3 eV on average."}, "notes": ["Spin–orbit coupling, which is left out, splits a partly filled f shell, and may change this gap markedly.", "Coordinates of k are in the reciprocal axes of the conventional cell.", "The remaining notes are on the crystal's structure and ground state.", "A partly filled 5f shell has several states in r²SCAN, and a calculation can end in one that is up to 0.1 eV per atom above the lowest, with another gap and another ranking of the magnetic orders.", "r²SCAN puts the filled 5f levels of plutonium too high and the empty ones too low, so the real gap may be much wider than r²SCAN's, as it was by 1.5 to 2 eV in our tests of three dioxides.", "r²SCAN+rVV10 can choose the wrong magnetic order, or give one to a crystal that really has none."], "caution": "The crystal's structure or ground state is in some doubt; see the notes after the results.", "structure": {"cell": {"a": 7.191, "c": 19.561}, "sites": [["Cs", "3a", 0, 0, 0], ["Na", "3a", 0, 0, 0.2174], ["Na", "3a", 0, 0, 0.7366], ["Pu", "3a", 0, 0, 0.541], ["Cl", "9b", 0.0007, 0.3366, 0.4743], ["Cl", "9b", 0.1301, 0.7842, 0.3015]], "relaxed_in": "r²SCAN+rVV10", "starting_structure": "a calculated one from the Alexandria database"}, "values": {"band_gap_eV": 3.71, "gap_type": "direct", "valence_top_at": "zone-boundary point k = (0, 0.5, 1)", "conduction_bottom_at": "zone-boundary point k = (0, 0.5, 1)", "least_direct_gap_eV": 3.71, "band_gap_with_spin_orbit_eV": null}, "ground_state": {"method": "r²SCAN+rVV10", "program": "dft", "energy_above_hull_meV_per_atom": 51, "band_gap_eV": 1.1, "band_gap_with_spin_orbit_eV": 0.95, "magnetic_order": "ferromagnetic", "kind_of_order_is_decided_in_this_method": false}, "notes_on_the_results": {"notes": ["Both edges belong to the majority spin.", "The valence bands are as high at the zone-boundary point k = (0.5, 0, 0.5), to within 0.01 eV.", "HSE06 with spin–orbit coupling isn't set up here for magnets. The change that the coupling makes in r²SCAN+rVV10 would leave a gap of 3.56 eV, but what it does to this partly filled shell there needn't hold in HSE06.", "The remaining notes are on the crystal's structure and ground state.", "The ground state's moments on plutonium are the spins alone, without the orbital moments that spin–orbit coupling brings. The real moments on plutonium, and their order, may be quite different, or they may vanish.", "The magnetic order is undecided, since the lowest states are too close to rank with confidence. The spins lie 7.1 Å or more apart and hardly couple, so they would be paramagnetic at all but the lowest temperatures.", "A distortion to a lower symmetry strains the crystal by up to 0.5% and shifts atoms by up to 0.03 Å, which is averaged out in the structure that is given."]}, "run_times": {"this_property": ["HSE06 single point with band energies, 2 runs (10 atoms, 3×3×3 k-mesh, bands at 8 k-points, spin-polarised): 7.0 to 7.7 min each on 16 vCPUs (Intel Xeon).", "PBEsol+U single point, 2 runs (10 atoms, 12 k-points, spin-polarised): 13 to 61 s each on 4 vCPUs (Intel Xeon).", "PBEsol+U search for the lowest filling of the orbitals (10 atoms, 12 k-points, spin-polarised, light settings): 87 s on 4 vCPUs (Intel Xeon).", "Together these used 4.1 vCPU-hours."]}}